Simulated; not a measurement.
{"formula": "Pb3SnBr6Cl2", "space_group": "C2/m", "property": "refractive index and optical absorption", "method": {"name": "r²SCAN with spin–orbit coupling, by independent particles, with the shift that would give HSE06's gap without the coupling, and without excitons, local fields or phonons", "program": "dft", "known_error": "In our tests it missed 15 measured gaps of compounds of Tl, Pb or Bi by 0.4 eV on average, mostly too low, and eight refractive indices were 4% too high."}, "notes": ["Each transition is smeared by 0.1 eV, which limits how well an onset is placed.", "In our tests on five halides of Tl or Pb, HSE06's gap with the coupling was 0.4 to 1.0 eV narrower than the measured one.", "The remaining notes are on the crystal's structure and ground state.", "Without spin–orbit coupling, the gap in r²SCAN+rVV10 of a halide of Tl or Pb is typically about 10% too narrow.", "With spin–orbit coupling a gap in r²SCAN+rVV10 is usually too narrow, so it needn't be nearer the real one than the gap without."], "structure": {"cell": {"a": 14.721, "b": 8.697, "c": 6.464, "beta": 93.2}, "sites": [["Pb", "2a", 0, 0, 0], ["Pb", "4f", 0.25, 0.25, 0.5], ["Sn", "2d", 0, 0.5, 0.5], ["Br", "4i", 0.3403, 0, 0.7642], ["Br", "8j", 0.0867, 0.2545, 0.7622], ["Cl", "4i", 0.168, 0, 0.2567]], "relaxed_in": "r²SCAN+rVV10", "starting_structure": "a calculated one from the Alexandria database"}, "values": {"refractive_index_at_long_wavelengths": 2.26, "electronic_permittivity": 5.11, "refractive_index_at_589_nm": 2.47, "refractive_index_at_589_nm_by_polarisation": {"at 40° from a": 2.35, "along b": 2.52, "at 36° from c": 2.52}, "birefringence_at_long_wavelengths": 0.111, "birefringence_at_589_nm": 0.167, "abbe_number": null, "onset_of_direct_absorption_at_1_per_μm_eV": 2.41, "onset_above_band_gap_eV": 0.25, "onset_of_direct_absorption_at_10_per_μm_eV": 2.89, "direct_absorption_at_589_nm_per_μm": 0, "efficiency_of_an_ideal_solar_cell_0.5_μm_thick_by_direct_absorption_percent": 12.6}, "ground_state": {"method": "r²SCAN+rVV10", "program": "dft", "energy_above_hull_meV_per_atom": 72, "magnetic_order": "none"}, "notes_on_the_results": {"notes": ["Every transition is moved up by 0.37 eV, which without the coupling would make the least direct gap 3.00 eV, as in HSE06. The coupling narrows r²SCAN's least direct gap by 0.65 eV, to 1.97 eV, which the shift makes 2.35 eV. It narrows r²SCAN's band gap by 0.63 eV, and the same change turns the 2.78 eV in HSE06 into 2.16 eV.", "Some polarisation reaches 1 per μm at 2.35 eV, and at 2.72 eV all of them do, a spread of 0.37 eV. The first polarisation lies at 15° from c and the last nearly perpendicular to the bc plane, 78° apart.", "Up to 9 eV, the mean ε₂, smoothed by 0.1 eV, has peaks of 1.6 at 2.9 eV, 7.2 at 4.9 eV and 6.6 at 6.1 eV.", "The mean index rises by 0.2383 from 656 to 486 nm, for an Abbe number of 6.2, which doesn't count, since the crystal absorbs at or near those wavelengths.", "Sunlight (AM1.5G) offers 11.4 mA/cm² above the band gap of 2.16 eV, of which a film 500 nm thick on a mirror, with no reflection at its front, absorbs 7.4 by direct transitions. With only the radiative loss of a perfect absorber with that gap, a film's efficiency would be 12.6%.", "Without the coupling, by the same functional and shift, absorption would reach 1 per μm at 3.00 eV, which is 0.22 eV above its band gap of 2.78 eV; the spread between polarisations would be 0.38 eV; the index at 589 nm would be 2.33; the Abbe number would be 10.7; a film's efficiency would be 4.1%."]}, "run_times": {"this_property": ["r²SCAN single point, 2 runs (12 atoms): 8 s (24 k-points) and 26 s (105 k-points) on 4 vCPUs (Intel Xeon).", "r²SCAN single point with band energies (12 atoms, 24 k-points, bands at 79 k-points): 11 s on 16 vCPUs (Intel Xeon).", "r²SCAN single point with band energies, 2 runs (12 atoms, 24 k-points): 13 s (bands at 30 k-points) and 13 s (bands at 15 k-points) on 4 vCPUs (Intel Xeon).", "HSE06 single point with band energies (12 atoms, 36 k-points, bands at 5 k-points): 27 s on 16 vCPUs (Intel Xeon).", "r²SCAN+SOC single point with band energies (12 atoms, 24 k-points, with a search for the band edges over many further k-points): 20 s on 16 vCPUs (Intel Xeon).", "r²SCAN+SOC single point with independent-particle optics (12 atoms, 80 k-points, 640-point k-mesh for the optics, 254 bands): 8.7 min on 16 vCPUs (Intel Xeon).", "r²SCAN single point with independent-particle optics (12 atoms, 80 k-points, 640-point k-mesh for the optics, 127 bands): 63 s on 16 vCPUs (Intel Xeon).", "r²SCAN single point with independent-particle optics (12 atoms, 48 k-points, 12-point k-mesh for the optics, 127 bands, k·p interpolation between the k-points): 61 s on 4 vCPUs (Intel Xeon).", "Together these used 3.0 vCPU-hours."]}}